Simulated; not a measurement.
{"formula": "BaTiSe3", "space_group": "Cc", "property": "band gap", "method": {"name": "HSE06, without phonons or spin–orbit coupling, but for the values that name the coupling", "program": "dft", "known_error": "In our tests on 27 semiconductors to which it gave under 1 eV, HSE06 missed the measured gap by 0.2 eV on average."}, "notes": ["The change that spin–orbit coupling makes to the gap is from HSE06 made self-consistent with it."], "structure": {"cell": {"a": 7.051, "b": 12.203, "c": 6.127, "beta": 97.67}, "sites": [["Ba", "4a", 0, 0.1719, 0], ["Ti", "4a", 0.0049, 0.4783, 0.7195], ["Se", "4a", 0.0009, 0.3235, 0.4831], ["Se", "4a", 0.2538, 0.0779, 0.4602], ["Se", "4a", 0.2575, 0.4218, 0.0374]], "relaxed_in": "r²SCAN+rVV10", "starting_structure": "a calculated one from the Open Quantum Materials Database"}, "values": {"band_gap_eV": 0.6, "gap_type": "direct", "valence_top_at": "Γ", "conduction_bottom_at": "Γ", "least_direct_gap_eV": 0.6, "band_gap_with_spin_orbit_eV": 0.61, "least_direct_gap_with_spin_orbit_eV": 0.61}, "measured": ["Measured on BaTiSe3 (P31c): band gap 0.2 eV (lowest absorption edge in polarised infrared transmission)."], "ground_state": {"method": "r²SCAN+rVV10", "program": "dft", "energy_above_hull_meV_per_atom": 0, "band_gap_eV": 0.22, "magnetic_order": "none"}, "run_times": {"this_property": ["HSE06 single point with band energies, 4 runs (10 atoms): from 25 s (3×3×3 k-mesh, bands at 5 k-points) to 41 s (64 k-points, bands at 1 k-point) on 16 vCPUs, summing to 2.2 min.", "HSE06 single point, 2 runs (10 atoms): 13 s (3×3×3 k-mesh) and 90 s (64 k-points) on 16 vCPUs (Intel Xeon).", "r²SCAN+SOC single point with band energies (10 atoms, 48 k-points, with a search for the band edges over many further k-points): 48 s on 16 vCPUs (Intel Xeon).", "HSE06+SOC single point with band energies, 2 runs (10 atoms, 3×3×3 k-mesh): 56 s (bands at 1 k-point) and 91 s (bands at 5 k-points) on 32 vCPUs (AMD EPYC).", "r²SCAN single point, 2 runs (10 atoms): 20 s (36 k-points) and 46 s (135 k-points) on 4 vCPUs (Intel Xeon).", "r²SCAN single point with band energies (10 atoms, 96 k-points, bands at 156 k-points): 27 s on 16 vCPUs (Intel Xeon).", "r²SCAN single point with band energies (10 atoms, 96 k-points, bands at 5 k-points): 31 s on 4 vCPUs (Intel Xeon).", "Together these used 2.8 vCPU-hours."]}}